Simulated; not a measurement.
{"material": "amorphous As₃₀Te₅₆Se₁₄", "family": "selector and phase-change alloys", "design": {"base": "Te", "second": "As", "second_percent": 30, "third": "Se", "third_percent": 14, "fourth": null, "fourth_percent": 0}, "nominal_atomic_percent": {"As": 30.0, "Se": 14.0, "Te": 56.0}, "method": "One cell of this glass, which learned potentials quenched from the melt and DFT then relaxed. One cell's values scatter about the glass's. The melts were cooled under a load, which was chosen to bring six trial glasses near their measured densities. So fast a quench leaves more disorder than a real glass has, and the composition may really crystallise or unmix. VASP then calculated the cells in r²SCAN+rVV10 at one k-point, without spin. A cell counts as relaxed if no force is over 0.15 eV/Å. A learned potential proposes how the ions follow a strain or a field, and directions in which it slides are pinned. That can leave one cell's modulus a fifth too high. The moduli are Voigt's averages, an upper bound. Neighbours are counted within 0.4 Å of the sum of their covalent radii but not across four-membered rings, and their means are over the atoms. The mean bond length averages each kind of bond's median. The formation energy is from the elements' crystals and molecules, whose runs had their own cutoff and k-meshes, with no correction. The electrons' responses are plain r²SCAN's. The spectrum is of independent electrons on a finer mesh, with the empty bands raised by HSE06's shift. Tauc's line is fitted where α is 100,000 to 400,000 per cm. The index is at 1550 nm, from that spectrum alone. The index leaves out the defects' absorption, below the Tauc gap or under 0.25 eV in r²SCAN. A nearly gapless cell's index can be a fifth from the others'.", "check_against_measurements": {"summary": "Against measurements on chalcogenide films and glasses, this method's mean error, and its root-mean-square error in a change, were: density 3% low and 4% (32 cases, and 1 with no value); Young's modulus 14% low and 20% (32 cases); index 7% high and 11% (18 cases); dielectric constant κ 4% high and 24% (8 cases, and 2 with no value); Tauc gap 22% low and 29% (27 cases). Over amorphous materials of all sorts, they were 1% high and 2% for 50 bond lengths, and 1% high and 13% for 53 coordination numbers. Between like materials the Tauc gap did no better than predicting no change. There were too few cases to judge dielectric constant κ. No formation energy or thermal conductivity was compared.", "properties": {"density": {"bar": "met", "least_change_taken_as_resolved": "10%"}, "Young's modulus": {"bar": "missed, with an error in a change of 20%, against a bar of 13% and 44% for predicting no change", "least_change_taken_as_resolved": "22%"}, "refractive index": {"bar": "missed, with an error in a change of 11%, against a bar of 3.5% and 22% for predicting no change", "least_change_taken_as_resolved": "13%"}, "mean bond length": {"bar": "missed, with an error in a change of 2.7% among films, against a bar of 2% and 22% for predicting no change", "least_change_taken_as_resolved": "4%"}, "mean coordination number": {"bar": "missed, with an error in a change of 13% (15% among films), against a bar of 10% and 69% for predicting no change", "least_change_taken_as_resolved": "17%"}}, "failed": {"Tauc gap, between like materials": "an error in a change of 29%, against a bar of 9% and 24% for predicting no change"}}, "atoms_in_the_cell": {"As": 30, "Se": 14, "Te": 56}, "density_g_per_cm3": 5.31, "youngs_modulus_gpa": 20.367, "mean_coordination": 2.36, "mean_bond_length_angstrom": 2.643, "formation_energy_ev_per_atom": 0.082, "refractive_index": 4.148, "tauc_gap_ev": 0.839, "bulk_modulus_gpa": 16.709, "shear_modulus_gpa": 7.853, "hse06_gap_between_levels_at_gamma_ev": 0.454, "failures": ["It gave no response to a field. Its gap in r²SCAN is under 0.25 eV, which is too narrow for a finite field."], "structure_from_the_learned_potential": {"cubic_cell_side_angstrom": 14.739, "positions_angstrom": {"As": [[3.587, 5.28, 7.986], [9.859, 12.621, 7.082], [0.113, 13.239, 3.261], [8.781, 4.469, 13.947], [7.057, 2.516, 1.799], [4.347, 12.754, 7.372], [8.686, 8.619, 7.881], [6.782, 13.209, 10.564], [12.744, 8.033, 1.27], [13.054, 12.421, 12.214], [1.276, 6.471, 4.447], [0.192, 12.669, 13.91], [4.557, 5.394, 5.703], [0.095, 1.955, 2.612], [10.838, 1.341, 7.051], [9.997, 4.768, 5.152], [0.024, 8.68, 4.745], [12.111, 4.342, 8.664], [12.852, 1.993, 8.401], [8.215, 14.133, 4.192], [13.824, 7.652, 12.587], [7.122, 10.602, 2.968], [12.204, 10.342, 9.215], [13.139, 8.046, 9.201], [8.647, 8.285, 5.377], [13.432, 3.002, 4.376], [1.08, 14.306, 12.247], [5.068, 1.242, 8.889], [4.996, 1.859, 5.17], [6.576, 13.65, 8.11]], "Se": [[13.353, 12.223, 4.847], [13.663, 14.544, 11.204], [3.459, 7.376, 4.912], [8.497, 4.45, 1.595], [6.021, 2.711, 7.172], [7.633, 11.711, 7.084], [0.774, 0.476, 4.4], [6.499, 9.209, 4.924], [7.066, 2.792, 4.18], [0.191, 8.804, 10.788], [10.441, 7.011, 8.229], [7.958, 6.014, 5.035], [3.273, 3.578, 4.793], [11.904, 7.254, 11.119]], "Te": [[4.393, 6.209, 1.783], [7.134, 6.575, 8.873], [3.468, 7.593, 12.747], [1.919, 10.282, 5.593], [5.017, 0.975, 13.377], [9.838, 11.085, 14.652], [1.947, 10.996, 12.946], [5.155, 14.407, 1.456], [4.811, 3.192, 10.642], [11.127, 10.329, 6.818], [10.744, 8.639, 2.894], [12.905, 5.353, 3.347], [14.456, 9.75, 2.349], [3.491, 11.431, 9.464], [9.648, 12.01, 3.78], [9.682, 3.711, 7.645], [2.967, 0.288, 7.541], [11.811, 6.538, 5.868], [10.112, 12.975, 9.786], [6.541, 5.664, 13.089], [5.809, 10.068, 14.04], [12.626, 9.639, 13.916], [1.629, 5.993, 1.831], [1.429, 1.809, 13.654], [14.582, 11.397, 8.717], [4.761, 9.698, 1.85], [8.456, 7.148, 11.562], [7.752, 1.17, 13.02], [0.496, 5.263, 10.145], [8.679, 0.288, 1.713], [4.548, 7.551, 8.834], [2.47, 14.058, 0.992], [1.698, 8.74, 14.68], [13.137, 0.292, 1.325], [5.752, 13.145, 4.086], [2.616, 5.01, 12.93], [13.214, 4.323, 0.077], [0.151, 2.861, 6.918], [11.346, 1.408, 4.506], [13.762, 13.426, 7.08], [10.521, 1.422, 10.841], [7.597, 2.508, 10.556], [6.645, 10.602, 10.637], [9.467, 10.48, 10.813], [1.375, 6.668, 7.804], [11.174, 4.092, 11.121], [11.095, 13.442, 13.645], [1.39, 2.693, 9.489], [11.374, 2.41, 0.843], [7.303, 12.342, 0.087], [4.25, 13.544, 11.277], [2.396, 11.851, 3.293], [10.143, 6.744, 13.938], [8.382, 8.635, 1.404], [4.484, 3.963, 0.154], [13.973, 3.161, 12.395]]}}, "structure_relaxed_by_dft": {"cubic_cell_side_angstrom": 14.863, "positions_angstrom": {"As": [[3.655, 5.398, 8.215], [9.775, 12.656, 7.165], [0.2, 13.218, 3.308], [8.847, 4.572, 13.958], [7.163, 2.568, 1.814], [4.323, 12.98, 7.504], [8.85, 8.643, 7.881], [6.889, 13.316, 10.686], [12.807, 8.087, 1.241], [13.076, 12.616, 12.36], [1.372, 6.468, 4.486], [0.078, 12.769, 14.075], [4.642, 5.555, 5.918], [0.118, 1.863, 2.783], [10.951, 1.26, 7.127], [10.059, 4.692, 5.172], [14.783, 8.529, 4.751], [12.103, 4.246, 8.777], [12.942, 1.913, 8.494], [8.239, 14.247, 4.118], [13.868, 7.793, 12.631], [7.363, 10.607, 2.892], [12.215, 10.289, 9.22], [13.178, 8.01, 9.192], [8.847, 8.226, 5.374], [13.516, 2.938, 4.49], [1.143, 14.45, 12.536], [5.291, 1.35, 8.933], [5.133, 1.992, 5.179], [6.64, 13.716, 8.203]], "Se": [[13.43, 12.251, 4.847], [13.879, 14.687, 11.406], [3.382, 7.517, 5.241], [8.618, 4.501, 1.505], [6.173, 2.837, 7.175], [7.557, 11.71, 7.2], [0.802, 0.324, 4.517], [6.768, 9.262, 4.856], [7.286, 2.753, 4.231], [0.128, 8.806, 10.764], [10.579, 7.011, 8.264], [8.058, 5.986, 4.986], [3.489, 3.776, 4.777], [11.99, 7.283, 11.172]], "Te": [[4.613, 6.768, 1.916], [7.285, 6.641, 8.945], [3.442, 7.759, 12.611], [1.573, 10.268, 5.831], [4.856, 1.567, 13.698], [9.691, 11.297, 14.451], [1.784, 11.15, 12.966], [5.124, 14.706, 1.607], [4.963, 3.296, 10.633], [11.169, 10.435, 6.82], [10.864, 8.771, 2.914], [13.035, 5.251, 3.354], [14.615, 9.694, 2.394], [3.295, 11.931, 9.686], [9.617, 12.012, 3.641], [9.732, 3.608, 7.699], [3.132, 0.468, 7.604], [11.903, 6.432, 5.825], [10.153, 13.008, 9.797], [6.642, 5.892, 13.174], [5.867, 10.081, 13.82], [12.651, 9.732, 14.029], [1.903, 6.301, 1.83], [1.44, 1.823, 13.977], [14.521, 11.529, 8.862], [4.779, 9.562, 1.625], [8.625, 7.247, 11.578], [7.624, 1.325, 13.277], [0.546, 5.296, 10.35], [8.679, 0.301, 1.656], [4.724, 7.695, 8.895], [2.58, 13.822, 1.12], [1.712, 8.877, 14.64], [13.285, 0.315, 1.369], [5.774, 13.327, 4.093], [2.71, 5.141, 12.925], [13.347, 4.343, 0.101], [0.136, 2.807, 7.087], [11.433, 1.321, 4.577], [13.74, 13.468, 7.076], [10.561, 1.396, 11.266], [7.713, 2.466, 10.677], [6.769, 10.689, 10.825], [9.572, 10.403, 10.717], [1.372, 6.618, 7.951], [11.331, 4.06, 11.298], [10.996, 13.692, 13.656], [1.392, 2.71, 9.614], [11.518, 2.417, 0.934], [7.115, 12.426, 14.741], [4.39, 13.767, 11.41], [2.386, 11.719, 3.603], [10.298, 6.814, 14.043], [8.559, 8.713, 1.375], [4.701, 4.162, 0.041], [14.163, 3.131, 12.602]]}}, "run_times": ["melt and quench on a learned NEP in LAMMPS, and an anneal on PET-MAD-S 1.6, 6 runs (100 atoms): 722 to 1,106 s each on 4 vCPUs (AMD EPYC, Intel Xeon).", "r²SCAN+rVV10 relaxation in VASP, 6 runs (100 atoms): 1,091 to 2,150 s each on 16 vCPUs (AMD EPYC, Intel Xeon).", "a step, with no result, 4 runs: 64 to 8,920 s each on 16 vCPUs (AMD EPYC, Intel Xeon).", "r²SCAN+rVV10 elastic constants in VASP, 6 runs (100 atoms): 858 to 1,931 s each on 16 vCPUs (AMD EPYC, Intel Xeon).", "HSE06 levels in VASP, 4 runs (100 atoms): 235 to 1,414 s each on 16 vCPUs (AMD EPYC, Intel Xeon).", "r²SCAN optical spectrum in VASP, 4 runs (100 atoms): 419 to 938 s each on 16 vCPUs (AMD EPYC, Intel Xeon)."]}